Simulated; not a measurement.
{"formula": "InTe", "space_group": "I4/mcm", "property": "barrier to an atom's migration", "of": {"atom": "In", "mechanism": "vacancy", "path": "the easiest"}, "method": {"name": "a search for hops in the learned potential PET-MAD, which gave no path to be calculated in r²SCAN+rVV10", "program": "UPET 0.3.1 and ASE 3.30", "known_error": "For vacancies in eight pure metals in our tests, plain r²SCAN missed measured barriers by 0.12 eV on average."}, "notes": ["Within one search, any second potential only recalculates the energies, with no atom moved, and its figures aren't given here.", "The values leave out spin–orbit coupling.", "The remaining notes are on the crystal's structure and ground state.", "A real form can lie above another if it is made at high pressure or temperature. DFT can also misrank two forms, as r²SCAN puts rutile above anatase, and hcp Co above bcc."], "caution": "The crystal's structure or ground state is in some doubt; see the notes after the results.", "values": {"barrier_eV": null}, "structure": {"cell": {"a": 8.464, "c": 7.159}, "sites": [["In", "4a", 0, 0, 0.25], ["In", "4b", 0, 0.5, 0.25], ["Te", "8h", 0.1827, 0.6827, 0]], "relaxed_in": "r²SCAN+rVV10", "starting_structure": "a calculated one from the Materials Project"}, "ground_state": {"method": "r²SCAN+rVV10", "program": "dft", "energy_above_hull_meV_per_atom": 67, "magnetic_order": "none"}, "notes_on_the_results": {"notes": ["No barrier is given, since the perfect crystal is unstable in the learned potential PET-MAD: relaxed from small random shifts, its atoms end up to 0.7 Å from their sites, and its energy falls by 6 meV per atom, which is too far for the search to follow hops between those sites. That rests on structures that the potential relaxed and DFT didn't.", "The remaining notes are on the crystal's structure and ground state.", "The crystal lies 67 meV per atom above another structure of this formula, one built by analogy with a form of InSe, in space group R3m.", "The ground state's bands, in r²SCAN+rVV10, touch or overlap only slightly, and that functional can close a real gap."]}, "run_times": {"this_property": ["The learned potential PET-MAD, relaxations and nudged elastic bands for a vacancy's hops, unfinished (63 atoms): 22 s on 16 vCPUs (AMD EPYC)."]}}